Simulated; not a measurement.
{"formula": "Sr3SbN", "space_group": "P6_3/mmc", "property": "band gap under pressure", "method": {"name": "r²SCAN+rVV10, from cells of slightly less and more volume with the shape and atoms relaxed, at 0 K", "program": "dft", "known_error": "In our tests of r²SCAN on nine mostly stiff crystals without moments, the gap's dE/d ln V was on average 1.0 eV from the measured one and its dE/dP 7 meV per GPa, though a soft crystal's error per GPa can be many times that."}, "notes": ["The slopes leave out spin–orbit coupling, which can change them.", "The remaining notes are on the crystal's structure and ground state.", "Without spin–orbit coupling, a narrow gap in r²SCAN+rVV10 of a compound of Sb, Te, Hg or Tl can be too wide as well as too narrow."], "caution": "Some of these results are doubtful; see the notes after them.", "structure": {"cell": {"a": 7.191, "c": 6.295}, "sites": [["Sr", "6h", 0.8439, 0.6878, 0.25], ["Sb", "2c", "1/3", "2/3", 0.25], ["N", "2a", 0, 0, 0]], "relaxed_in": "r²SCAN+rVV10", "starting_structure": "a calculated one from the Alexandria database"}, "values": {"gap_slope_with_pressure_meV_per_GPa": -8.9, "gap_slope_with_log_volume_eV": 0.32, "least_direct_gap_slope_with_log_volume_eV": -1.86, "hydrostatic_bulk_modulus_GPa": 36.3}, "ground_state": {"method": "r²SCAN+rVV10", "program": "dft", "energy_above_hull_meV_per_atom": 28, "band_gap_eV": 1.19, "band_gap_with_spin_orbit_eV": 1.16, "magnetic_order": "none"}, "notes_on_the_results": {"notes": ["With 2% less and more volume (steps of 0.02 in ln V), and the shape and atoms relaxed, the pressure changes by +0.75 and −0.70 GPa, which is a bulk modulus of 36.3 GPa. Each 1% of volume changes a by 0.35% and c by 0.29%.", "The r²SCAN+rVV10 gap changes by −6 meV when squeezed and by +7 meV when stretched, so dE/d ln V is 0.32 eV and dE/dP is −8.9 meV per GPa.", "The least direct gap changes by +35 meV when squeezed and by −39 meV when stretched, so its dE/d ln V is −1.86 eV and its dE/dP is 51.2 meV per GPa.", "A slope of under 1 eV in the volume is within the method's error, so even its sign is unsure.", "The remaining notes are on the crystal's structure and ground state.", "The crystal lies 28 meV per atom above another structure of this formula, one from the Materials Project in space group Pm-3m."]}, "run_times": {"this_property": ["r²SCAN+rVV10 relaxation in a fixed cell, 5 runs (10 atoms, 162 k-points): from 5 s (2 steps) to 12 s (3 steps) on 16 vCPUs, summing to 43 s.", "r²SCAN+rVV10 single point with band energies, 3 runs (10 atoms, 4×4×4 k-mesh): from 11 s (bands at 28 k-points) to 15 s (bands at 29 k-points) on 4 vCPUs, summing to 40 s.", "Together these used 14 vCPU-minutes."]}}